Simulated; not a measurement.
{"formula": "CaLa2Y", "space_group": "R3m", "property": "magnetic ground state among collinear orders", "method": {"name": "r²SCAN", "program": "dft", "known_error": "On metals with no moment on V to Ni or in an f shell in our tests, it told rightly whether a magnet has a net moment or is an antiferromagnet in 4 of 7, gave moments to 7 of 18 that have no magnetic order, and made weak magnets' moments several times too large. Its competing phases and elements may have used any of our builds. Put on one zero, their energies agreed within 0.13 meV per atom in nine of ten, but about one magnetic run in fifty ended in another state."}, "notes": ["The moments are spins alone, and a site's is that within a sphere whose radius is about 0.4 of its atom's shortest bond.", "A label such as La1 counts that element's sites, in the structure's order.", "r²SCAN can give a metal moments that are too large, or that the real one lacks, and can choose the wrong order."], "caution": "Some of these results are doubtful; see the notes after them.", "values": {"magnetic_order": "antiferromagnetic", "kind_of_order_is_decided_in_this_method": true, "net_moment_μB_per_formula_unit": 0.0, "site_moments_μB": {"Ca": [0.15, -0.15], "La1": [0.25, -0.25], "La2": [0.1, -0.1], "Y": [0.05, -0.05]}, "list_of_orders": [{"order": "the ground state's order (spins opposed in all of the La1–La1 pairs at 12.70 Å)", "energy_meV_per_magnetic_atom": -42}, {"order": "parallel spins (0.1 μB on La)", "energy_meV_per_magnetic_atom": -33}, {"order": "weak moments (0.1 μB on La)", "energy_meV_per_magnetic_atom": 0}, {"order": "no moments", "energy_meV_per_magnetic_atom": 89}]}, "structure": {"cell": {"a": 3.78, "c": 37.273}, "sites": [["Ca", "3a", 0, 0, 0], ["La", "3a", 0, 0, 0.2455], ["La", "3a", 0, 0, 0.4202], ["Y", "3a", 0, 0, 0.8325]], "relaxed_in": "r²SCAN", "starting_structure": "a calculated one from the Alexandria database"}, "ground_state": {"method": "r²SCAN", "program": "dft", "energy_above_hull_meV_per_atom": 29}, "notes_on_the_results": {"notes": ["By their coarse meshes of k-points, the list's energies can be several meV off.", "Spins are parallel out to 11.34 Å, and opposed in all of the La1–La1 pairs at 12.61 Å and in none at 13.10 Å. The spins form alternating (001) layers, 12.4 Å apart.", "This is the lowest state found from six collinear starts. The list's distances and energies, per magnetic atom, are from rougher runs with fewer k-points, on the structure relaxed from parallel spins. With the two compared states relaxed and with the full k-points, this state lies 15.3 meV per magnetic atom below parallel spins. The atoms that count as magnetic here are half of the La."]}}